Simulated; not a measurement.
{"formula": "YNb2B6", "space_group": "P6/mmm", "property": "orbital make-up of the electronic states", "method": {"name": "r²SCAN, with Löwdin's projections of the states", "program": "our DFT code", "known_error": "In our tests on 61 crystals, our DFT code and VASP agreed within 0.05 eV on a centre and 1 point on a share nine times in ten, but another choice of orbitals often changes a share by 10 to 60% of itself, and typically moves a centre by 0.1 eV, or by 0.3 for an early metal's d and 0.7 for a metal's p."}, "notes": ["Our DFT code projects the states on free atoms' orbitals, made orthogonal by Löwdin's method, and our own script averages over energy, so counts and shares are approximate.", "A shell's centre is the mean energy of the middle 80% of its filled states, over all its element's atoms, and its marks are the means around their 10% and 90% points. Its count includes its share of the bonds, so a formally empty shell has one too.", "Energies are from the Fermi level, and states are counted down to −17 eV. A shell may have gaps between its marks, so its centre is a mean and needn't be a level. Weight in a distant band can pull a mark far out, and the centre too.", "Densities of states are of both spins, and are converged to about 5%, except beside narrow peaks and in dips. Those at the Fermi level are averaged over about 0.1 eV, so beside a steep edge they take in its tail.", "The rest of the states lies in shells that aren't named, such as most elements' outer s, or in no orbital, as between the atoms. Most metals' empty p shells aren't projected on, so their neighbours' counts and shares take in part of that weight.", "The d shell of Y is wide enough to take in part of the neighbours' states, so its weight in the filled states and at the Fermi level can be too high."], "structure": {"cell": {"a": 5.453, "c": 3.497}, "sites": [["Y", "1a", 0, 0, 0], ["Nb", "2c", "1/3", "2/3", 0], ["B", "6k", 0.3392, 0, 0.5]], "relaxed_in": "r²SCAN", "starting_structure": "a calculated one from the Alexandria database"}, "values": {"filled_shells": {"Y 4d": {"electrons_per_atom": 2.3, "centre_eV": -4.45, "lower_mark_eV": -10.4, "upper_mark_eV": -1.3}, "Nb 4d": {"electrons_per_atom": 4.0, "centre_eV": -3.89, "lower_mark_eV": -9.0, "upper_mark_eV": -1.0}, "B 2p": {"electrons_per_atom": 2.4, "centre_eV": -5.19, "lower_mark_eV": -9.7, "upper_mark_eV": -2.6}}, "states_at_the_fermi_level_per_eV_per_atom": 0.23, "mean_states_per_eV_per_atom_in_ranges_from_the_fermi_level": {"−1.5 to 0 eV": 0.13, "−0.3 to 0 eV": 0.21, "0 to 0.3 eV": 0.28, "0 to 1.5 eV": 0.38}, "shares_at_the_fermi_level_percent": {"Nb 4d": 65, "B 2p": 22, "Y 4d": 10, "the rest": 3}, "states_at_the_fermi_level_per_eV_per_atom_of_its_element": {"Y 4d": 0.21, "Nb 4d": 0.68, "B 2p": 0.078}}, "ground_state": {"method": "r²SCAN", "program": "our DFT code", "energy_above_hull_meV_per_atom": 47, "magnetic_order": "none"}, "notes_on_the_results": {"notes": ["Within 1.5 eV of the Fermi level the density of states, per eV and atom and averaged over about 0.1 eV, is highest (0.60) at +1.45 eV. Within 1.5 eV of the Fermi level it is lowest (0.066) at −0.90 eV."]}, "run_times": {"this_property": ["Our DFT code, r²SCAN single point with density of states (9 atoms, 640 k-points, 3,724-point k-mesh for the density of states): 20 s on 4 vCPUs (AMD EPYC)."]}}